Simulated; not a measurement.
{"formula": "C10H10Cl4N4Zn", "space_group": "C2/c", "property": "orbital make-up of the electronic states", "method": {"name": "r²SCAN+rVV10, with Löwdin's projections of the states", "program": "our DFT code", "known_error": "In our tests on 61 crystals, our DFT code and VASP agreed within 0.05 eV on a centre and 1 point on a share nine times in ten, but another choice of orbitals often changes a share by 10 to 60% of itself, and typically moves a centre by 0.1 eV, or by 0.3 for an early metal's d and 0.7 for a metal's p."}, "notes": ["Our DFT code projects the states on free atoms' orbitals, made orthogonal by Löwdin's method, and our own script averages over energy, so counts and shares are approximate.", "A shell's centre is the mean energy of the middle 80% of its filled states, over all its element's atoms, and its marks are the means around their 10% and 90% points. Its count includes its share of the bonds, so a formally empty shell has one too.", "What a shell has below the lowest energy that is counted, as in the 2s bands of N, O and F, is left out, so its count can be short.", "In our tests against measurement (in arXiv:1505.05245 and arXiv:2007.11150), r²SCAN put the d states of Zn and Cd 1.6 to 3.2 eV too high.", "Energies are from the valence-band top, and states are counted down to −12 eV, or −17 for Zn 3d. A shell may have gaps between its marks, so its centre is a mean and needn't be a level. Weight in a distant band can pull a mark far out, and the centre too.", "The shares of the highest filled and the lowest empty state are means over any states that are degenerate with them. Those within 0.3 eV can differ, since a flatter band nearby can outweigh that state.", "The rest of the states lies in shells that aren't named, such as most elements' outer s, or in no orbital, as between the atoms. Most metals' empty p shells aren't projected on, so their neighbours' counts and shares take in part of that weight.", "The remaining notes are on the crystal's structure and ground state.", "In a crystal of molecules, the gap in r²SCAN+rVV10 was typically 35 to 45% narrower than by G₀W₀ in our tests."], "values": {"filled_shells": {"Zn 3d": {"electrons_per_atom": 10.0, "centre_eV": -5.05, "lower_mark_eV": -5.8, "upper_mark_eV": -3.5}, "C 2p": {"electrons_per_atom": 2.7, "centre_eV": -5.02, "lower_mark_eV": -9.6, "upper_mark_eV": -0.7}, "N 2p": {"electrons_per_atom": 3.9, "centre_eV": -5.08, "lower_mark_eV": -9.8, "upper_mark_eV": -0.3}, "H 1s": {"electrons_per_atom": 0.6, "centre_eV": -6.37, "lower_mark_eV": -9.9, "upper_mark_eV": -3.5}, "Cl 3p": {"electrons_per_atom": 5.4, "centre_eV": -2.19, "lower_mark_eV": -5.4, "upper_mark_eV": -1.0}}, "shares_within_0.3_eV_of_the_valence_band_top_percent": {"N 2p": 56, "C 2p": 37, "Cl 3p": 5, "Zn 3d": 1, "the rest": 2}, "shares_within_0.3_eV_of_the_conduction_band_bottom_percent": {"C 2p": 77, "N 2p": 12, "Cl 3p": 2, "H 1s": 1, "the rest": 8}, "shares_of_the_highest_filled_state_percent": {"N 2p": 57, "C 2p": 35, "Cl 3p": 5, "Zn 3d": 1, "the rest": 2}, "shares_of_the_lowest_empty_state_percent": {"C 2p": 87, "Cl 3p": 2, "N 2p": 1, "H 1s": 1, "the rest": 9}}, "structure": {"cell": {"a": 10.183, "b": 9.779, "c": 14.569, "beta": 107.35}, "sites": [["Zn", "4e", 0, 0.1771, 0.25], ["C", "8f", 0.088, 0.0312, 0.9046], ["C", "8f", 0.1651, 0.0916, 0.9883], ["C", "8f", 0.1614, 0.4228, 0.5081], ["C", "8f", 0.2052, 0.465, 0.9641], ["C", "8f", 0.2472, 0.3713, 0.592], ["N", "8f", 0.1267, 0.0778, 0.3634], ["N", "8f", 0.1252, 0.4127, 0.8805], ["H", "8f", 0.0421, 0.4672, 0.8433], ["H", "8f", 0.0622, 0.3757, 0.4748], ["H", "8f", 0.1258, 0.178, 0.0185], ["H", "8f", 0.1668, 0.3453, 0.8443], ["H", "8f", 0.2177, 0.2841, 0.6269], ["Cl", "8f", 0.0729, 0.0941, 0.6559], ["Cl", "8f", 0.1382, 0.3116, 0.1915]], "relaxed_in": "r²SCAN+rVV10", "starting_structure": "a measured one from the Crystallography Open Database"}, "ground_state": {"method": "r²SCAN+rVV10", "program": "our DFT code", "energy_above_hull_meV_per_atom": 226, "magnetic_order": "none"}, "notes_on_the_results": {"notes": ["The remaining notes are on the crystal's structure and ground state.", "Its volume ends 5% smaller than in the measured structure from which it began. The calculation leaves out thermal and zero-point expansion."]}, "run_times": {"this_property": ["Our DFT code, r²SCAN+rVV10 single point with density of states (58 atoms, 48 k-points, 256-point k-mesh for the density of states): 2.6 min on 16 vCPUs (Intel Xeon)."]}}